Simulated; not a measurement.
{"solid": "Ta2Al", "about": "A crystal that was tested as a rival to conductors in their atomic layer deposition. It may be unstable, or no solid at these temperatures. It was relaxed from a database's structure, with no shaking. No other forms were searched, so this needn't be the lowest or the usual one.", "method": "Plane-wave PAW DFT, with no Hubbard U or spin–orbit coupling. rev-vdW-DF2 made the structures, and the other functionals are single points on those. Each energy had a search for lower electronic states, and is extrapolated to no smearing. optB88-vdW is close kin to rev-vdW-DF2, so their agreement shows little, and RPBE has no dispersion, which leaves layered and molecular crystals strained or unbound. Every functional's thermal terms come from rev-vdW-DF2's harmonic phonons (by phonopy), at a fixed volume, with no electronic, magnetic or configurational entropy. Melting, sublimation and other changes of phase are ignored.", "lab_check": "Against 26 measured enthalpies of formation of silicides and aluminides, the mean absolute error was 0.032 eV an atom (5.9% of the mean size) in rev-vdW-DF2, 0.046 (8.6%) in r²SCAN+rVV10, 0.049 (9.1%) in optB88-vdW and 0.026 (4.8%) in RPBE. In rev-vdW-DF2, 226 differences between them of over 0.1 eV an atom (0.29 on average) were 15% off, and 100% had the right sign. So rev-vdW-DF2 met our pass mark (0.07 eV an atom and 15%, with differences under 50% off and 85% right in sign). Other solids weren't checked.", "formation_in_eV_an_atom": {"from": "solid Ta and solid Al", "static_energy": {"rev-vdW-DF2": -0.236, "r²SCAN+rVV10": -0.296, "optB88-vdW": -0.233, "RPBE": -0.252}, "agreement_on_that": "The methods agree on the sign, and range over 0.06 eV an atom, or 25% of their mean.", "enthalpy_at_298_K": {"rev-vdW-DF2": -0.234, "r²SCAN+rVV10": -0.293, "optB88-vdW": -0.231, "RPBE": -0.25}, "free_energy_at_200_°C": {"rev-vdW-DF2": -0.211, "r²SCAN+rVV10": -0.271, "optB88-vdW": -0.208, "RPBE": -0.227}, "free_energy_at_300_°C": {"rev-vdW-DF2": -0.206, "r²SCAN+rVV10": -0.266, "optB88-vdW": -0.203, "RPBE": -0.222}, "free_energy_at_400_°C": {"rev-vdW-DF2": -0.201, "r²SCAN+rVV10": -0.261, "optB88-vdW": -0.198, "RPBE": -0.217}}, "in_rev-vdW-DF2": {"space_group": "P4_2/mnm (136)", "volume_in_Å³_an_atom": 16.96, "shortest_distances_in_Å": {"Al–Al": 2.682, "Al–Ta": 2.774, "Ta–Ta": 2.577}, "structure": {"cell": {"a_Å": 9.899, "b_Å": 9.899, "c_Å": 5.192, "alpha": 90.0, "beta": 90.0, "gamma": 90.0}, "fractional_positions": "Ta 0.1023 0.8977 0.5000; Ta 0.8977 0.1023 0.5000; Ta 0.3977 0.3977 0.0000; Ta 0.6023 0.6023 0.0000; Ta 0.3708 0.9642 0.5000; Ta 0.6292 0.0358 0.5000; Ta 0.1292 0.4642 0.0000; Ta 0.8708 0.5358 0.0000; Ta 0.9642 0.3708 0.5000; Ta 0.0358 0.6292 0.5000; Ta 0.4642 0.1292 0.0000; Ta 0.5358 0.8708 0.0000; Ta 0.3185 0.6815 0.2482; Ta 0.6815 0.3185 0.2482; Ta 0.1815 0.1815 0.7482; Ta 0.8185 0.8185 0.7482; Ta 0.6815 0.3185 0.7518; Ta 0.3185 0.6815 0.7518; Ta 0.8185 0.8185 0.2518; Ta 0.1815 0.1815 0.2518; Al 0.5000 0.5000 0.5000; Al 0.0000 0.0000 0.0000; Al 0.4335 0.2373 0.5000; Al 0.5665 0.7627 0.5000; Al 0.0665 0.7373 0.0000; Al 0.9335 0.2627 0.0000; Al 0.2373 0.4335 0.5000; Al 0.7627 0.5665 0.5000; Al 0.7373 0.0665 0.0000; Al 0.2627 0.9335 0.0000"}, "phonons": {"atoms_in_the_supercell": 60, "highest_in_cm⁻¹_with_no_LO–TO_splitting": 387, "zero_point_energy_in_eV_an_atom": 0.034, "entropy_at_298_K_in_J/K_a_mole_of_formula_units": 97.6}}, "run_times": ["rev-vdW-DF2 relaxation of a crystal (30 atoms): 20 s on 16 vCPUs (AMD EPYC).", "rev-vdW-DF2 single point, with a search for lower electronic states (30 atoms): 75 s on 16 vCPUs (AMD EPYC).", "r²SCAN+rVV10 single point, with a search for lower electronic states (30 atoms): 138 s on 16 vCPUs (AMD EPYC).", "optB88-vdW single point, with a search for lower electronic states (30 atoms): 80 s on 16 vCPUs (AMD EPYC).", "RPBE single point, with a search for lower electronic states (30 atoms): 51 s on 16 vCPUs (AMD EPYC).", "rev-vdW-DF2 forces for phonopy's finite displacements, in the DFT code (60 atoms): 437 s on 16 vCPUs (AMD EPYC)."]}